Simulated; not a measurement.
{"formula": "LaAu4Ga", "space_group": "Cmcm", "property": "Bader charges", "method": {"name": "r²SCAN, with Bader's analysis of the density", "program": "our DFT code", "known_error": "In our tests on over 100 crystals, our DFT code's and VASP's mean charges of an element differed by 0.01 e in the median, and by about 0.3 e at most, in perchlorates, where our DFT code's match a calculation with all the electrons."}, "notes": ["Sites are numbered by element in the order of the structure's list, and are given only where an element's atoms differ by 0.05 e or more.", "A Bader charge is not an oxidation state: in a salt it's usually smaller, and in an alloy it also counts how the atoms share the space.", "Our own script averages the atoms' charges, and gives any maximum of the density on a bond between two like atoms of a non-metal or metalloid to those atoms.", "Electrons between the atoms, as in an electride, count as an atom's unless the density has a maximum there.", "The values leave out spin–orbit coupling."], "values": {"mean_charges_e": {"La": 1.72, "Au": -0.56, "Ga": 0.52}, "charges_of_unlike_sites_e": {"Au1": -0.42, "Au2": -0.43, "Au3": -0.69}, "mean_basin_volumes_Å3": {"La": 20.6, "Au": 22.2, "Ga": 13.6}}, "structure": {"cell": {"a": 4.345, "b": 16.395, "c": 6.918}, "sites": [["La", "4c", 0, 0.3841, 0.25], ["Au", "4a", 0, 0, 0], ["Au", "4c", 0, 0.5714, 0.25], ["Au", "8f", 0, 0.1726, 0.0507], ["Ga", "4c", 0, 0.7349, 0.25]], "relaxed_in": "r²SCAN", "starting_structure": "a calculated one from the Alexandria database"}, "ground_state": {"method": "r²SCAN", "program": "our DFT code", "energy_above_hull_meV_per_atom": 80, "magnetic_order": "none"}, "run_times": {"this_property": ["Our DFT code, r²SCAN single point with Bader charges (12 atoms, 360 k-points): 21 s on 16 vCPUs (Intel Xeon)."]}}